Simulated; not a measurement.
{"formula": "CaFe6Ge6", "space_group": "Immm", "property": "Bader charges", "method": {"name": "r²SCAN, with Bader's analysis of the density", "program": "our DFT code", "known_error": "In our tests on over 100 crystals, our DFT code's and VASP's mean charges of an element differed by 0.01 e in the median, and by about 0.3 e at most, in perchlorates, where our DFT code's match a calculation with all the electrons."}, "notes": ["Sites are numbered by element in the order of the structure's list, and are given only where an element's atoms differ by 0.05 e or more.", "A Bader charge is not an oxidation state: in a salt it's usually smaller, and in an alloy it also counts how the atoms share the space.", "Our own script averages the atoms' charges, and gives any maximum of the density on a bond between two like atoms of a non-metal or metalloid to those atoms.", "Electrons between the atoms, as in an electride, count as an atom's unless the density has a maximum there.", "The remaining notes are on the crystal's structure and ground state.", "r²SCAN puts the magnetic metals Cr, Fe and Co too low in energy beside many of their compounds, so one that has been made can seem unstable, most of all where that element is among its competing phases.", "r²SCAN can give a metal moments that are too large, or that the real one lacks, and can choose the wrong order."], "values": {"mean_charges_e": {"Ca": 1.28, "Fe": 0.15, "Ge": -0.36}, "charges_of_unlike_sites_e": {"Ge1": -0.34, "Ge2": -0.29, "Ge3": -0.46}, "mean_basin_volumes_Å3": {"Ca": 11.7, "Fe": 11.9, "Ge": 17.0}}, "structure": {"cell": {"a": 5.121, "b": 8.17, "c": 8.846}, "sites": [["Ca", "2a", 0, 0, 0], ["Fe", "4h", 0, 0.2473, 0.5], ["Fe", "8k", 0.25, 0.25, 0.25], ["Ge", "4g", 0, 0.3468, 0], ["Ge", "4i", 0, 0, 0.3345], ["Ge", "4j", 0.5, 0, 0.1663]], "relaxed_in": "r²SCAN", "starting_structure": "a calculated one from the Alexandria database"}, "ground_state": {"method": "r²SCAN", "program": "our DFT code", "energy_above_hull_meV_per_atom": 25, "magnetic_order": "antiferromagnetic"}, "run_times": {"this_property": ["Our DFT code, r²SCAN single point with Bader charges (26 atoms, 250 k-points, spin-polarised): 54 s on 16 vCPUs (AMD EPYC)."]}}